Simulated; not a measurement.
{"formula": "Pd3Bi2S2", "space_group": "C2/m", "property": "Seebeck coefficient against doping and temperature", "of": {"carriers": "holes"}, "method": {"name": "Boltzmann equation at a constant relaxation time, on HSE06's bands with spin–orbit coupling, as our own script fitted them to its levels and r²SCAN's", "program": "The DFT code and BoltzTraP2 26.3.1", "known_error": "In our tests on five undoped semimetals at 300 K, it had the wrong sign in two, and missed the measured coefficients by 8 to 79 μV/K, while it gave another, Fe₂VAl, a false gap of about 1 eV. In later tests with the DFT code on ScAs and WSi₂, whose bands overlap by over 1 eV, it had the right signs, and missed their small coefficients by up to 7 μV/K. Our only test on a doped crystal whose bands overlap by over 0.1 eV in r²SCAN was Cu₃SbSe₄, which is really a semiconductor, and there it missed measured coefficients by up to 370 μV/K."}, "notes": ["Each mass is that of one parabolic band with as many holes and the same conductivity or Seebeck coefficient. Those are of the holes alone, and count the undoped crystal's own among them.", "The values without an axis are for grains of all orientations side by side. In so low a symmetry the axes are the conductivity's principal ones, which are found anew at each doping and temperature.", "While one sign of carrier conducts, the coefficient depends on how the relaxation time changes with energy, and not on its length. The second set of values has scattering in proportion to the density of states, which in doped crystals missed measurements by more, nearly always falling short, and sometimes had the wrong sign. Among undoped semimetals it had the measured sign in CoSi, NbP, NbAs, TaAs and ScAs, but on r²SCAN's bands not in Fe₂VAl.", "Doping only moves the Fermi level in the static crystal's bands, which is crude at 10²¹ per cm³. Phonon drag and polarons are left out, and whether the crystal can be so doped or so heated isn't calculated.", "The remaining notes are on the crystal's structure and ground state.", "A real form can lie above another if it is made at high pressure or temperature. DFT can also misrank two forms, as r²SCAN puts rutile above anatase, and hcp Co above bcc."], "caution": "Some of these results are doubtful; see the notes after them.", "structure": {"cell": {"a": 11.916, "b": 8.387, "c": 8.335, "beta": 134.25}, "sites": [["Pd", "4e", 0.25, 0.25, 0], ["Pd", "4g", 0, 0.2227, 0], ["Pd", "4i", 0.4728, 0, 0.6948], ["Bi", "4i", 0.2474, 0, 0.2366], ["Bi", "4i", 0.2802, 0, 0.783], ["S", "8j", 0.0225, 0.2206, 0.3032]], "relaxed_in": "r²SCAN", "starting_structure": "a calculated one from the Materials Project"}, "values": {"net_doping_per_cm3": [1e+18, 1e+19, 1e+20, 1e+21], "seebeck_coefficient_microvolt_per_K": {"300 K": [-5, -5, -5, -7], "600 K": [-9, -9, -9, -13], "900 K": [-12, -12, -12, -16]}, "seebeck_coefficient_with_scattering_by_density_of_states_microvolt_per_K": {"300 K": [-10, -10, -10, -7], "600 K": [-13, -13, -13, -13], "900 K": [-13, -13, -14, -15]}, "seebeck_coefficient_by_axis_microvolt_per_K": {"best conducting": {"300 K": [-2, -2, -3, -7], "600 K": [-6, -6, -6, -12], "900 K": [-9, -9, -10, -16]}, "second": {"300 K": [-9, -9, -9, -13], "600 K": [-15, -15, -16, -22], "900 K": [-18, -18, -19, -26]}, "third": {"300 K": [-4, -4, -4, 2], "600 K": [-7, -7, -6, 0], "900 K": [-7, -7, -7, 0]}}, "conductivity_over_relaxation_time_1e18_per_ohm_m_s": {"300 K": [190, 190, 190, 180], "600 K": [190, 190, 180, 170], "900 K": [180, 180, 180, 170]}, "conductivity_over_relaxation_time_by_axis_1e18_per_ohm_m_s": {"best conducting": {"300 K": [260, 260, 260, 250], "600 K": [260, 260, 250, 240], "900 K": [250, 250, 250, 240]}, "second": {"300 K": [200, 200, 200, 180], "600 K": [190, 190, 190, 170], "900 K": [190, 190, 190, 170]}, "third": {"300 K": [110, 110, 110, 100], "600 K": [110, 110, 110, 110], "900 K": [110, 110, 110, 110]}}, "undoped_seebeck_coefficient_microvolt_per_K": {"300 K": -5, "600 K": -9, "900 K": -12}, "undoped_seebeck_coefficient_with_scattering_by_density_of_states_microvolt_per_K": {"300 K": -10, "600 K": -13, "900 K": -13}, "undoped_seebeck_coefficient_by_axis_microvolt_per_K": {"best conducting": {"300 K": -2, "600 K": -6, "900 K": -9}, "second": {"300 K": -9, "600 K": -15, "900 K": -18}, "third": {"300 K": -4, "600 K": -7, "900 K": -7}}, "undoped_conductivity_over_relaxation_time_1e18_per_ohm_m_s": {"300 K": 190, "600 K": 190, "900 K": 180}, "undoped_conductivity_over_relaxation_time_by_axis_1e18_per_ohm_m_s": {"best conducting": {"300 K": 260, "600 K": 260, "900 K": 250}, "second": {"300 K": 200, "600 K": 190, "900 K": 190}, "third": {"300 K": 110, "600 K": 110, "900 K": 110}}, "undoped_carriers_of_each_sign_per_cm3": {"300 K": 1.4e+21, "600 K": 1.4e+21, "900 K": 1.5e+21}, "fermi_level_below_the_valence_band_top_eV": {"300 K": [1.46, 1.46, 1.47, 1.54], "600 K": [1.46, 1.46, 1.47, 1.54], "900 K": [1.46, 1.46, 1.47, 1.54]}, "conductivity_mass_in_electron_masses": {"300 K": [0.44, 0.44, 0.45, 0.54], "600 K": [0.47, 0.47, 0.48, 0.56], "900 K": [0.51, 0.51, 0.51, 0.59]}, "seebeck_mass_in_electron_masses": {"300 K": [0.62, 0.62, 0.62, 0.55], "600 K": [0.59, 0.59, 0.59, 0.57], "900 K": [0.55, 0.55, 0.56, 0.56]}, "overlap_of_these_bands_eV": 1.94}, "ground_state": {"method": "r²SCAN", "program": "dft", "energy_above_hull_meV_per_atom": 11, "magnetic_order": "none"}, "notes_on_the_results": {"notes": ["The bands are r²SCAN's, corrected by a fit to HSE06's own levels at 49 k-points. Near the edges the fit misses a point that is left out of it by about 7 meV, on average.", "The bands have an overlap of 1.94 eV, against an overlap of 1.64 eV in r²SCAN with spin–orbit coupling. A narrow gap or an overlap can change much with the method, and these results with it. HSE06 was made self-consistent on a thin k-mesh, which can widen a narrow gap by about 0.05 eV.", "Within 0.3 eV of their top, the valence bands have maxima at Γ (one valley).", "BoltzTraP2 interpolated the bands from 810 k-points that symmetry leaves distinct, and misses further points in and around the overlap by about 9 meV.", "If the real crystal has a gap, even HSE06 may leave it too narrow or closed, since the structure was relaxed without one, which can move the bonds that set it.", "The undoped crystal's own electrons and holes change the coefficient by 10 μV/K or more up to 10²¹ per cm³ at 300 K, up to 10²¹ at 600 K and up to 10²¹ at 900 K, and the second set's often at heavier doping and lower temperature too. Those values, of which some even have their sign reversed, hang on the overlap, and on giving electrons and holes the same relaxation time.", "The undoped values hang on the overlap, and the coefficient above all on the assumption that electrons and holes have the same relaxation time.", "No doping that was calculated gives the coefficient the carriers' own sign, so they have no power factor.", "The remaining notes are on the crystal's structure and ground state.", "The crystal lies 11 meV per atom above another structure of this formula, one from the Materials Project in space group I2_13."]}, "run_times": {"this_property": ["r²SCAN+SOC single point with band energies, 16 runs (14 atoms, 192 k-points): from 65 s (bands at 67 k-points) to 3.3 min (bands at 66 k-points) on 16 vCPUs (Intel Xeon), summing to 27 min.", "Gaussian-process model of a hybrid's correction to the bands, 4 runs: 1 to 2 s each on 4 vCPUs (AMD EPYC), summing to 6 s.", "HSE06+SOC single point with band energies, 6 runs (14 atoms, 16 k-points, light settings): from 92 s (bands at 6 k-points) to 3.9 min (bands at 9 k-points) on 32 vCPUs (Intel Xeon), summing to 17 min.", "BoltzTraP2, band interpolation and Boltzmann transport (14 atoms, 18 bands, 810 irreducible k-points): 23 s on 4 vCPUs (AMD EPYC).", "BoltzTraP2, band interpolation and search for valleys (14 atoms, 18 bands, 810 irreducible k-points): 16 s on 4 vCPUs (AMD EPYC).", "Together these used 16 vCPU-hours."]}}